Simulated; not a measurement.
{"formula": "Pr", "space_group": "Fm-3m", "property": "plasma frequency and Fermi velocity", "method": {"name": "r²SCAN", "program": "Our DFT code and BoltzTraP2 26.3.1", "known_error": "In our tests on 28 metals, its plasma frequencies missed the measured ones by 13% in the median and were mostly too high, most of all in the magnets Fe and FeSn, at 1.7 and 2.6 times the measured."}, "notes": ["BoltzTraP2 interpolated the bands from 455 irreducible k-points. The sums over the Fermi surface are at 300 K, without spin–orbit coupling. The plasma frequency is Drude's, unscreened. All electrons are taken to have one mean free path λ, which isn't calculated. Correlations that make electrons heavier are left out.", "The remaining notes are on the crystal's structure and ground state.", "A real form can lie above another if it is made at high pressure or temperature. DFT can also misrank two forms, as r²SCAN puts rutile above anatase, and hcp Co above bcc.", "Pr is calculated as trivalent, with its 4f electrons held in the core, so their moment and levels are left out. Its PAW file is pslibrary's, regenerated with an added f projector that was set by agreement with VASP."], "caution": "The crystal's structure or ground state is in some doubt; see the notes after the results.", "structure": {"cell": {"a": 5.273}, "sites": [["Pr", "4a", 0, 0, 0]], "relaxed_in": "r²SCAN", "starting_structure": "a measured one from the Crystallography Open Database"}, "values": {"plasma_frequency_eV": 5.02, "rms_fermi_velocity_1e5_m_per_s": 5.14, "resistivity_times_mean_free_path_1e-16_ohm_m2": 10.2}, "ground_state": {"method": "r²SCAN", "program": "our DFT code", "energy_above_hull_meV_per_atom": 11, "magnetic_order_without_4f_moments": "none"}, "notes_on_the_results": {"notes": ["On their own k-mesh, these sums have 1.34 states per eV and atom at the Fermi level.", "The remaining notes are on the crystal's structure and ground state.", "Its volume ends 7% larger than in the measured structure from which it began, which is beyond the usual error.", "Another structure of this formula, a measured one (COD 9008527) in space group P6_3/mmc, lies 11 meV per atom below the crystal."]}, "run_times": {"this_property": ["Our DFT code, r²SCAN single point with band energies, 5 runs (1 atom, 11×11×11 k-mesh): from 4 s (bands at 73 k-points) to 7 s (bands at 320 k-points) on 4 vCPUs (AMD EPYC), summing to 24 s.", "BoltzTraP2, band interpolation and Boltzmann transport, 3 runs (1 atom, 3 bands): from 14 s (73 irreducible k-points) to 17 s (195 irreducible k-points) on 4 vCPUs (AMD EPYC), summing to 45 s.", "Together these used 4.6 vCPU-minutes."]}}